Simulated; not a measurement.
{"formula": "RbEuCr2O8", "space_group": "C2/m", "property": "relaxed structure and formation energy", "method": {"name": "r²SCAN", "program": "dft", "known_error": "On oxides and halides in our tests, it missed measured formation enthalpies by 0.07 eV per atom and volumes by 1% on average. Its competing phases and elements may have used any of our builds. Put on one zero, their energies agreed within 0.13 meV per atom in nine of ten, but about one magnetic run in fifty ended in another state."}, "notes": ["A learned potential took the relaxation's first steps, and DFT finished it. No distortion of lower symmetry was looked for, except any that an order of spins or orbitals brings, so the crystal may be unstable against one.", "The hull is built from a list of measured and predicted phases of these elements, in the same method. Most of those were relaxed by a learned potential and then loosely by DFT, which in a few left the potential's cell as it was.", "In our tests the cohesive energies of 22 transition metals missed by 0.4 eV per atom on average, and a compound carries its elements' errors in proportion.", "A label such as O1 counts that element's sites, in the structure's order.", "Our list of phases has no other structure of this formula, so none was compared.", "r²SCAN puts Eu's filled 4f levels too high, which narrows the gap of a compound of divalent Eu or closes it, and its volume can be 5% too small. It also binds trivalent Eu too weakly, by about 0.6 eV for each Eu atom beyond its usual error, in our test against measurement.", "Beside the open 4f shell of trivalent Ce, Eu or Yb, the gap in r²SCAN usually opens at the 4f levels, and was 4 to 8 times too narrow in our tests on five oxides.", "r²SCAN can choose the wrong magnetic order, or give one to a crystal that really has none."], "caution": "Some of these results are doubtful; see the notes after them.", "structure": {"cell": {"a": 9.041, "b": 5.851, "c": 8.387, "beta": 93.74}, "sites": [["Rb", "2a", 0, 0, 0], ["Eu", "2c", 0, 0, 0.5], ["Cr", "4i", 0.3811, 0, 0.7186], ["O", "4i", 0.2487, 0, 0.5747], ["O", "4i", 0.3146, 0, 0.8905], ["O", "8j", 0.0165, 0.2671, 0.2995]], "relaxed_in": "r²SCAN", "before_relaxation": {"source": "a guess, made by putting other elements into another crystal's structure, and relaxing or resizing it with learned potentials", "space_group": "C2/m", "cell": {"a": 9.465, "b": 5.736, "c": 8.432, "beta": 92.19}, "sites": [["Rb", "2a", 0, 0, 0], ["Eu", "2c", 0, 0, 0.5], ["Cr", "4i", 0.3622, 0, 0.724], ["O", "4i", 0.2311, 0, 0.5887], ["O", "4i", 0.303, 0, 0.9004], ["O", "8j", 0.0383, 0.2645, 0.3009]]}}, "values": {"formation_energy_eV_per_atom": -2.246, "energy_above_hull_meV_per_atom": 0, "cohesive_energy_eV_per_atom": 4.97, "band_gap_eV": 0.68, "gap_is_direct": false, "least_direct_gap_eV": 0.76, "density_g_per_cm3": 3.52, "volume_Å3_per_atom": 18.44, "magnetic_order": "ferromagnetic", "kind_of_order_is_decided_in_this_method": false, "net_moment_μB_per_formula_unit": 6.0, "dimensions_of_bonding": 3, "is_polar": false, "nearest_neighbours_Å": {"Cr–O": 1.6, "Eu–O": 2.29, "Rb–O": 2.95}, "neighbours": {"Rb": "10 O (4 at 2.95, 2 at 3.05 and 4 at 3.47 Å)", "Eu": "6 O (2 at 2.29 and 4 at 2.31 Å) [EuO₆ octahedron, angles 85 to 95°]", "Cr": "4 O (1 at 1.60, 1 at 1.64 and 2 at 1.66 Å) [CrO₄ tetrahedron]", "O1": "1 Cr at 1.64 Å and 1 Eu at 2.29 Å", "O2": "1 Cr at 1.60 Å and 3 Rb (1 at 3.05 and 2 at 3.47 Å)", "O3": "1 Cr at 1.66 Å, 1 Eu at 2.31 Å and 1 Rb at 2.95 Å"}, "shortest_distances_of_other_pairs_Å": {"Eu–Cr": 3.65, "Rb–Cr": 3.87}, "lowest_mixture_of_other_formulas": [{"formula": "EuCrO4", "space_group": "I4_1/amd", "share_of_atoms": 0.5, "formation_energy_eV_per_atom": -2.618, "structure_is_from": "the Materials Project"}, {"formula": "Rb2Cr2O7", "space_group": "C2/c", "share_of_atoms": 0.458, "formation_energy_eV_per_atom": -2.033, "structure_is_from": "the Materials Project"}, {"formula": "O2", "space_group": "C2/m", "share_of_atoms": 0.042, "formation_energy_eV_per_atom": -0.028, "structure_is_from": "the Materials Project"}], "energy_above_that_mixture_meV_per_atom": -4}, "notes_on_the_results": {"notes": ["Through its 6 O, Eu shares corners with 6 Cr. Through its 4 O, Cr shares corners with 3 Eu. That count leaves out Rb.", "The formation energy is relative to bcc Rb, distorted bcc Eu (antiferromagnetic in r²SCAN), antiferromagnetic bcc Cr and O₂ molecules.", "Its Eu has a moment of about 6 μB, which marks it as trivalent, or nearly so. The real trivalent ion has no moment in its ground state, since its orbital moment, which is left out here, cancels its spin. r²SCAN also puts its one empty majority-spin 4f level at or just above the Fermi level, which closes any real gap or makes it far too narrow.", "The magnetic order is undecided, since the lowest states are too close to rank with confidence.", "The band gap is indirect, from the zone-boundary point k = (1, 0, 0) to the zone-boundary point k = (0, 0, 0.5). Both edges of the gap belong to the majority spin. The least direct gap within one spin lies at Γ. Here k is in the reciprocal axes of the conventional cell."]}, "run_times": {"relaxation_and_ground_state": ["The learned potential PET-OMat, first guess at the structure, which DFT may not use (12 atoms): 9 s on 4 vCPUs (AMD EPYC).", "r²SCAN single point, 4 runs (12 atoms, spin-polarised): from 18 s (48 k-points) to 33 s (96 k-points, light settings) on 4 vCPUs (AMD EPYC), summing to 1.8 min.", "r²SCAN single point, 11 runs (spin-polarised): from 8 s (12 atoms, 108 k-points, light settings) to 42 s (24 atoms, 64 k-points, light settings) on 16 vCPUs, summing to 3.4 min.", "r²SCAN relaxation, 2 runs (12 atoms, spin-polarised): 17 s (96 k-points, 2 steps) and 32 s (75 k-points, 9 steps) on 16 vCPUs.", "r²SCAN single point with band energies, 2 runs (12 atoms, 196 k-points, spin-polarised): 20 s (bands at 32 k-points) and 28 s (bands at 180 k-points) on 16 vCPUs (Intel Xeon).", "Together these used 88 vCPU-minutes."]}}